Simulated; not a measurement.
{"formula": "ScRuSn", "space_group": "I4/mmm", "property": "orbital make-up of the electronic states", "method": {"name": "r²SCAN, with Löwdin's projections of the states", "program": "our DFT code", "known_error": "In our tests on 61 crystals, our DFT code and VASP agreed within 0.05 eV on a centre and 1 point on a share nine times in ten, but another choice of orbitals often changes a share by 10 to 60% of itself, and typically moves a centre by 0.1 eV, or by 0.3 for an early metal's d and 0.7 for a metal's p."}, "notes": ["Our DFT code projects the states on free atoms' orbitals, made orthogonal by Löwdin's method, and our own script averages over energy, so counts and shares are approximate.", "A shell's centre is the mean energy of the middle 80% of its filled states, over all its element's atoms, and its marks are the means around their 10% and 90% points. Its count includes its share of the bonds, so a formally empty shell has one too.", "Energies are from the Fermi level, and states are counted down to −12 eV, or −17 for Sc 3d, Sn 5s and Sn 5p. A shell may have gaps between its marks, so its centre is a mean and needn't be a level. Weight in a distant band can pull a mark far out, and the centre too.", "Densities of states are of both spins, and are converged to about 5%, except beside narrow peaks and in dips. Those at the Fermi level are averaged over about 0.1 eV, so beside a steep edge they take in its tail.", "The rest of the states lies in shells that aren't named, such as most elements' outer s, or in no orbital, as between the atoms. Most metals' empty p shells aren't projected on, so their neighbours' counts and shares take in part of that weight.", "The d shell of Sc is wide enough to take in part of the neighbours' states, so its weight in the filled states and at the Fermi level can be too high.", "These states are calculated without spin–orbit coupling, which would split Sn 5p."], "values": {"filled_shells": {"Sc 3d": {"electrons_per_atom": 1.7, "centre_eV": -2.03, "lower_mark_eV": -4.8, "upper_mark_eV": -0.6}, "Ru 4d": {"electrons_per_atom": 7.5, "centre_eV": -2.18, "lower_mark_eV": -3.9, "upper_mark_eV": -0.9}, "Sn 5s": {"electrons_per_atom": 1.4, "centre_eV": -7.59, "lower_mark_eV": -9.0, "upper_mark_eV": -3.5}, "Sn 5p": {"electrons_per_atom": 3.0, "centre_eV": -2.59, "lower_mark_eV": -4.6, "upper_mark_eV": -0.7}}, "states_at_the_fermi_level_per_eV_per_atom": 0.27, "mean_states_per_eV_per_atom_in_ranges_from_the_fermi_level": {"−1.5 to 0 eV": 0.99, "−0.3 to 0 eV": 0.37, "0 to 0.3 eV": 0.22, "0 to 1.5 eV": 0.43}, "shares_at_the_fermi_level_percent": {"Ru 4d": 47, "Sn 5p": 26, "Sc 3d": 19, "Sn 5s": 1, "the rest": 7}, "states_at_the_fermi_level_per_eV_per_atom_of_its_element": {"Sc 3d": 0.15, "Ru 4d": 0.37, "Sn 5s": 0.008, "Sn 5p": 0.21}}, "structure": {"cell": {"a": 4.322, "c": 13.078}, "sites": [["Sc", "4e", 0, 0, 0.1294], ["Ru", "4c", 0, 0.5, 0], ["Sn", "4e", 0, 0, 0.371]], "relaxed_in": "r²SCAN", "starting_structure": "a calculated one from the Open Quantum Materials Database"}, "ground_state": {"method": "r²SCAN", "program": "our DFT code", "energy_above_hull_meV_per_atom": 0, "magnetic_order": "none"}, "notes_on_the_results": {"notes": ["Within 1.5 eV of the Fermi level the density of states, per eV and atom and averaged over about 0.1 eV, is highest (2.27) at −1.35 eV. It stays above half of that from −2.08 to −1.12 eV, which reaches beyond those 1.5 eV. Within 1.5 eV of the Fermi level it is lowest (0.20) at +0.50 eV."]}, "run_times": {"this_property": ["Our DFT code, r²SCAN single point with density of states (6 atoms, 9×9×9 k-mesh, 16×16×16 k-mesh for the density of states): 15 s on 16 vCPUs (AMD EPYC)."]}}